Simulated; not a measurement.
{"material": "amorphous SiO₂/largely crystalline HfO₂ with an oxide layer of 50% Ba and 50% Nd", "family": "dipole layers between amorphous silica and largely crystalline hafnia", "design": {"dopant": "Ba", "codopant": "Nd", "share": 50}, "added_cations_1e14_per_cm2": {"Ba": 3.63, "Nd": 3.63}, "method": "Learned potentials made this structure. NEP89 quenched the two films, and PET-MAD relaxed them, and then, with every mass set to 25 u, melted the middle of the stack at 5000 K, held it at 3200 K for 4.5 ps, cooled it to 1400 K in 9 ps and then to 100 K, and relaxed it. r²SCAN in our DFT code at 500 eV (PAW, Γ point, dipole correction) then relaxed it for up to 12 steps, towards 0.12 eV/Å. Atoms tagged 0 stayed where the potentials put them, and those tagged 2 moved as one body. The undoped stacks' and crystalline oxides' values were calculated beforehand in our DFT code, with the same PAW files. A threshold shift is the vacuum step of a blank, which is the same stack with a layer of HfO₂, less this stack's. The learned potential is poor for open 4f shells, so it melted La in place of Nd, and only the DFT relaxation tells the two apart. There Nd is trivalent, with its 4f electrons held in the core, so their levels are left out of the gap.", "check_against_measurements": "This method missed its check: for six elements, differences between mean shifts were 0.32 V off, where 0.25 was allowed and predicting no change gives 0.44. That supports a large change's direction, and not its size. The other quantities are unchecked. No measured shift was compared for Ba. No measured shift was compared for Nd.", "limits": "There is no silicon channel, gate metal or fixed charge, and the layer was put at the interface by hand. The potentials have no explicit long-range electrostatics. PET-MAD's energies favour large dipoles more than r²SCAN's do, so it probably exaggerates differences between layers. The slab's free faces can set its gap. The melt's height is fixed by an assumed volume for each oxide, which the added thickness mostly repeats.", "note": "This is one small glass. Its step scatters from glass to glass by 0.6 to 1.2 V, depending on the layer, so only the mean of many is a prediction. A state's shares are as our DFT code divides it among the atoms, and another division would give other shares.", "caution": "Some of these results are doubtful; see the notes after them.", "zero_of_the_shifts": "The blank only adds HfO₂ to HfO₂, which should shift nothing, yet its vacuum step lies 0.26 ± 0.05 V from that of the stack with no layer, for an unknown cause. So the zero of these shifts is unsure by about that much, and those from the blank were mostly more negative than the measured ones.", "threshold_shift_of_all_cells_V": {"mean": -1.04, "standard_error": 0.076, "cells": 128, "mean_from_the_stack_with_no_layer": -0.775}, "r2SCAN": {"vacuum_step_hafnia_less_silica_eV": -1.158, "slab_gap_eV": 4.221, "highest_filled_state_shares": {"Si": 0.0, "O": 0.95, "Hf": 0.02, "Ba": 0.01, "Nd": 0.02}, "lowest_empty_state_shares": {"Si": 0.0, "O": 0.41, "Hf": 0.59, "Ba": 0.0, "Nd": 0.0}, "threshold_shift_V": -0.447, "largest_force_left_eV_per_angstrom": 0.071, "dopants": {"Ba": {"effective_coordination_number": 5.38, "oxygen_bond_angstrom": 2.673, "share_of_its_oxygens_on_Si": 0.52, "share_of_its_oxygens_on_Hf": 0.48}, "Nd": {"effective_coordination_number": 4.87, "oxygen_bond_angstrom": 2.336, "share_of_its_oxygens_on_Si": 0.61, "share_of_its_oxygens_on_Hf": 0.39}}, "Si_O_Si_bridges": 42, "oxygens_on_one_Si": 12, "O_O_bonds": 0}, "structure_from_the_learned_potentials": {"cell_angstrom": [10.5, 10.5, 30.0], "elements": "Si Si O O Si O O Si O Si Si Si O O O O Si Si O O O O Si O O O O O Si O Si O O O O O Si O Si O Si O O O O O O O O O Si O Si Si Si Si O Si O O O O O Si Si O O O O O O Si O Hf O Hf O O O O O O O O O Hf O Hf Hf O O O O O O Hf Hf O Hf Hf O O O O O O Hf Hf O Hf Hf Hf O O Hf O Hf O O Hf O Hf O O Hf Hf O Hf O O O O O O Hf O O O O Hf O Hf O O O O Ba O Nd O O O Ba Nd O O O Ba Ba O Nd Nd", "tags": "011000010001101000101101010110100101011010111000000101110001111011010101222121111121211212211212111121122221112122212222222212112221112211221111111111111111111111", "positions_angstrom": [[4.136, 7.156, 6.536], [7.326, 9.18, 12.369], [6.077, 0.731, 16.934], [8.192, 3.64, 8.854], [0.783, 10.255, 6.188], [3.46, 0.611, 9.22], [5.888, 6.121, 8.755], [3.864, 6.274, 11.818], [10.328, 5.417, 8.133], [1.398, 2.364, 6.682], [1.23, 7.497, 6.107], [4.891, 5.984, 14.656], [7.653, 8.038, 11.209], [1.045, 3.868, 6.258], [2.737, 2.85, 10.31], [9.166, 0.664, 9.053], [3.33, 0.616, 7.613], [4.938, 7.411, 9.152], [4.733, 6.672, 13.12], [4.761, 0.127, 7.074], [3.518, 1.296, 15.939], [8.304, 3.654, 11.801], [5.347, 4.935, 7.733], [3.153, 0.882, 11.959], [4.253, 4.158, 8.642], [4.746, 4.417, 14.427], [7.31, 9.97, 7.289], [1.139, 6.209, 10.151], [8.966, 7.243, 10.822], [4.71, 5.647, 6.417], [8.874, 4.008, 10.266], [0.608, 2.029, 8.063], [0.932, 1.259, 5.553], [1.05, 0.799, 10.332], [3.703, 7.352, 8.095], [4.002, 4.776, 11.316], [5.804, 9.42, 7.358], [5.403, 2.699, 10.7], [9.046, 4.563, 13.022], [8.168, 1.87, 6.908], [10.452, 1.598, 9.464], [9.794, 10.191, 6.784], [5.87, 9.816, 12.129], [8.315, 10.454, 12.377], [2.306, 6.548, 12.37], [0.265, 6.257, 5.664], [1.03, 7.616, 7.737], [5.348, 8.243, 6.289], [2.071, 10.156, 7.206], [5.714, 8.797, 8.861], [7.937, 3.423, 7.281], [10.137, 2.987, 10.258], [8.584, 0.428, 7.532], [2.627, 1.227, 10.495], [4.188, 3.583, 10.172], [0.818, 6.259, 11.747], [6.418, 3.913, 7.104], [10.377, 4.962, 6.571], [2.784, 7.264, 5.679], [4.301, 7.322, 10.654], [10.201, 7.438, 11.913], [8.882, 5.63, 10.453], [9.118, 3.827, 14.398], [0.256, 6.779, 8.902], [5.008, 0.602, 15.696], [7.46, 8.385, 13.795], [2.973, 2.084, 6.983], [9.584, 7.768, 9.409], [0.846, 8.879, 5.337], [0.129, 4.987, 12.523], [8.918, 4.305, 6.326], [7.814, 6.925, 14.411], [3.556, 0.299, 24.599], [10.176, 7.296, 23.135], [6.042, 2.047, 22.835], [0.727, 3.851, 19.287], [6.04, 5.546, 22.842], [4.333, 7.301, 20.958], [3.872, 6.669, 15.69], [9.949, 1.943, 19.051], [5.554, 1.379, 14.344], [0.83, 7.508, 17.124], [0.791, 9.045, 22.843], [10.298, 1.2, 15.935], [0.788, 5.548, 22.849], [0.528, 7.257, 19.035], [7.432, 0.034, 20.145], [2.263, 2.048, 24.227], [5.851, 0.567, 18.96], [8.805, 3.796, 24.604], [8.765, 2.052, 22.64], [9.854, 9.116, 18.936], [9.887, 0.285, 21.028], [3.518, 2.054, 22.643], [7.37, 5.038, 18.683], [10.176, 3.797, 23.132], [3.28, 2.066, 20.496], [1.894, 5.751, 19.291], [1.506, 1.94, 16.567], [8.574, 2.014, 20.507], [6.041, 9.046, 22.84], [4.662, 2.191, 19.001], [7.394, 3.804, 20.928], [3.517, 9.045, 22.647], [3.554, 3.796, 24.602], [8.763, 5.546, 22.647], [2.262, 5.546, 24.232], [3.614, 9.161, 20.502], [4.772, 0.387, 20.933], [8.642, 8.962, 20.56], [2.262, 9.045, 24.23], [0.746, 0.282, 19.315], [8.805, 0.299, 24.594], [8.803, 7.297, 24.605], [7.511, 9.045, 24.228], [10.003, 7.292, 20.979], [10.179, 0.297, 23.127], [6.363, 3.795, 24.653], [3.513, 5.546, 22.645], [7.513, 2.048, 24.224], [3.553, 7.296, 24.6], [4.929, 0.297, 23.129], [6.366, 0.299, 24.653], [1.113, 3.795, 24.659], [3.479, 5.461, 20.482], [7.511, 5.545, 24.23], [4.725, 9.337, 18.767], [6.011, 3.791, 19.453], [1.116, 0.298, 24.653], [1.113, 7.299, 24.663], [6.363, 7.297, 24.656], [2.197, 3.758, 20.739], [1.404, 10.41, 17.461], [7.532, 7.36, 20.142], [4.925, 3.796, 23.128], [8.765, 9.043, 22.645], [4.688, 3.785, 21.049], [2.038, 8.562, 19.455], [0.791, 2.048, 22.84], [4.926, 7.294, 23.129], [7.227, 2.199, 18.928], [8.494, 5.53, 20.409], [9.9, 5.51, 18.968], [2.23, 0.305, 20.684], [8.181, 5.943, 13.143], [4.722, 9.53, 15.457], [3.521, 9.2, 13.164], [1.618, 9.001, 14.945], [2.962, 8.681, 16.811], [9.906, 3.752, 20.919], [0.63, 3.672, 17.264], [1.814, 3.086, 14.928], [6.199, 7.071, 17.816], [10.201, 9.327, 15.831], [8.984, 7.084, 15.478], [4.689, 5.277, 18.93], [6.44, 6.356, 15.134], [8.46, 2.788, 16.594], [0.858, 5.478, 15.449], [1.942, 2.074, 18.832], [6.683, 1.535, 12.263], [3.516, 2.682, 13.714]]}, "structure_after_r2SCAN": {"cell_angstrom": [10.5, 10.5, 30.0], "elements": "Si Si O O Si O O Si O Si Si Si O O O O Si Si O O O O Si O O O O O Si O Si O O O O O Si O Si O Si O O O O O O O O O Si O Si Si Si Si O Si O O O O O Si Si O O O O O O Si O Hf O Hf O O O O O O O O O Hf O Hf Hf O O O O O O Hf Hf O Hf Hf O O O O O O Hf Hf O Hf Hf Hf O O Hf O Hf O O Hf O Hf O O Hf Hf O Hf O O O O O O Hf O O O O Hf O Hf O O O O Ba O Nd O O O Ba Nd O O O Ba Ba O Nd Nd", "tags": "011000010001101000101101010110100101011010111000000101110001111011010101222121111121211212211212111121122221112122212222222212112221112211221111111111111111111111", "positions_angstrom": [[4.136, 7.156, 6.536], [7.29, 9.128, 12.287], [6.069, 0.529, 16.789], [8.192, 3.64, 8.854], [0.783, 10.255, 6.188], [3.46, 0.611, 9.22], [5.888, 6.121, 8.755], [3.866, 6.224, 11.809], [10.328, 5.417, 8.133], [1.398, 2.364, 6.682], [1.23, 7.497, 6.107], [4.887, 5.928, 14.616], [7.607, 7.951, 11.165], [1.045, 3.868, 6.258], [2.729, 2.874, 10.26], [9.166, 0.664, 9.053], [3.33, 0.616, 7.613], [4.938, 7.411, 9.152], [4.703, 6.663, 13.117], [4.761, 0.127, 7.074], [3.544, 1.231, 15.798], [8.26, 3.592, 11.784], [5.347, 4.935, 7.733], [3.186, 0.956, 11.941], [4.253, 4.158, 8.642], [4.702, 4.373, 14.349], [7.31, 9.97, 7.289], [1.148, 6.206, 10.137], [8.95, 7.195, 10.812], [4.71, 5.647, 6.417], [8.864, 3.974, 10.27], [0.608, 2.029, 8.063], [0.932, 1.259, 5.553], [1.063, 0.795, 10.329], [3.703, 7.352, 8.095], [4.071, 4.735, 11.314], [5.804, 9.42, 7.358], [5.409, 2.639, 10.623], [9.016, 4.506, 12.991], [8.168, 1.87, 6.908], [10.457, 1.59, 9.464], [9.794, 10.191, 6.784], [5.831, 9.761, 12.043], [8.277, 10.399, 12.232], [2.297, 6.446, 12.351], [0.265, 6.257, 5.664], [1.03, 7.616, 7.737], [5.348, 8.243, 6.289], [2.071, 10.156, 7.206], [5.714, 8.797, 8.861], [7.937, 3.423, 7.281], [10.138, 2.973, 10.262], [8.584, 0.428, 7.532], [2.629, 1.263, 10.478], [4.204, 3.562, 10.156], [0.803, 6.202, 11.727], [6.418, 3.913, 7.104], [10.377, 4.962, 6.571], [2.784, 7.264, 5.679], [4.285, 7.292, 10.648], [10.19, 7.386, 11.903], [8.873, 5.589, 10.448], [9.112, 3.79, 14.375], [0.256, 6.779, 8.902], [4.997, 0.459, 15.555], [7.43, 8.352, 13.72], [2.973, 2.084, 6.983], [9.572, 7.745, 9.411], [0.846, 8.879, 5.337], [0.094, 4.924, 12.476], [8.918, 4.305, 6.326], [7.796, 6.902, 14.343], [3.526, 0.07, 24.425], [10.146, 7.068, 22.962], [6.012, 1.818, 22.661], [0.71, 3.641, 19.135], [6.01, 5.318, 22.669], [4.314, 7.075, 20.777], [3.923, 6.543, 15.741], [9.915, 1.702, 18.878], [5.585, 1.292, 14.246], [0.876, 7.304, 16.97], [0.761, 8.816, 22.669], [10.246, 0.96, 15.792], [0.759, 5.319, 22.675], [0.521, 7.039, 18.868], [7.416, -0.219, 19.966], [2.233, 1.819, 24.053], [5.824, 0.336, 18.807], [8.775, 3.567, 24.43], [8.736, 1.824, 22.466], [9.837, 8.893, 18.731], [9.876, 0.048, 20.851], [3.489, 1.825, 22.469], [7.356, 4.805, 18.526], [10.146, 3.568, 22.958], [3.258, 1.844, 20.327], [1.874, 5.529, 19.137], [1.456, 1.739, 16.393], [8.555, 1.78, 20.335], [6.011, 8.817, 22.666], [4.636, 1.957, 18.835], [7.366, 3.578, 20.772], [3.487, 8.816, 22.473], [3.524, 3.568, 24.428], [8.733, 5.317, 22.473], [2.232, 5.317, 24.058], [3.595, 8.932, 20.327], [4.758, 0.154, 20.754], [8.642, 8.73, 20.385], [2.232, 8.816, 24.057], [0.738, 0.06, 19.154], [8.775, 0.071, 24.42], [8.773, 7.068, 24.432], [7.481, 8.816, 24.054], [10.001, 7.086, 20.804], [10.149, 0.068, 22.953], [6.334, 3.567, 24.479], [3.484, 5.317, 22.472], [7.483, 1.819, 24.05], [3.524, 7.067, 24.426], [4.899, 0.069, 22.955], [6.336, 0.07, 24.479], [1.084, 3.566, 24.485], [3.46, 5.229, 20.313], [7.481, 5.317, 24.056], [4.668, 9.126, 18.567], [5.989, 3.56, 19.291], [1.086, 0.069, 24.48], [1.083, 7.07, 24.489], [6.333, 7.068, 24.482], [2.176, 3.534, 20.578], [1.418, 10.21, 17.295], [7.52, 7.129, 20.004], [4.895, 3.568, 22.954], [8.735, 8.814, 22.471], [4.664, 3.554, 20.88], [2.015, 8.352, 19.291], [0.761, 1.82, 22.666], [4.896, 7.066, 22.956], [7.198, 1.961, 18.788], [8.471, 5.295, 20.233], [9.888, 5.298, 18.799], [2.217, 0.079, 20.524], [8.17, 5.896, 13.098], [4.638, 9.417, 15.275], [3.419, 9.161, 12.993], [1.663, 8.818, 14.792], [2.958, 8.499, 16.655], [9.882, 3.521, 20.742], [0.593, 3.441, 17.116], [1.729, 2.88, 14.774], [6.157, 6.871, 17.721], [10.269, 9.113, 15.785], [8.962, 7.088, 15.41], [4.66, 5.03, 18.766], [6.444, 6.29, 15.063], [8.424, 2.528, 16.46], [0.833, 5.274, 15.346], [1.908, 1.851, 18.688], [6.627, 1.43, 12.168], [3.568, 2.569, 13.725]]}, "notes_on_the_results": {"known_limit": "Where our DFT code holds a lanthanide's 4f shell in the core, it uses pslibrary's PAW files with an added f projector. That projector was set by agreement with VASP, so a repeat in VASP isn't wholly independent. "}, "run_times": ["melt and quench of 2 cells with the learned potential PET-MAD, 64 runs (162 atoms): 2,136 to 4,537 s each on 4 vCPUs (AMD EPYC, Intel Xeon).", "r²SCAN relaxation in our DFT code, 128 runs (162 atoms): 134 to 1,223 s each on 16 vCPUs (AMD EPYC, Intel Xeon).", "HSE06 single point in our DFT code, 4 runs (162 atoms): 414 to 756 s each on 16 vCPUs (AMD EPYC, Intel Xeon)."]}